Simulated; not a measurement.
{"formula": "Y4InGa3", "space_group": "Pmm2", "property": "magnetic moments under pressure", "method": {"name": "r²SCAN, from cells of slightly less and more volume with the shape and atoms relaxed, at 0 K", "program": "dft", "known_error": "In our tests of r²SCAN on three strongly magnetic metals, the net moment's fall with pressure was within 12% of the measured one in two of them, but three times too small in YFe₂, and in 29 crystals whose d ln m/d ln V was 1 or more, another meta-GGA found no magnetic order in half, and typically differed by a factor of two in the rest."}, "caution": "The crystal's structure or ground state is in some doubt; see the notes after the results.", "structure": {"cell": {"a": 4.136, "b": 4.383, "c": 11.03}, "sites": [["Y", "1a", 0, 0, 0], ["Y", "1b", 0, 0.5, 0.4866], ["Y", "1c", 0.5, 0, 0.2689], ["Y", "1d", 0.5, 0.5, 0.7771], ["In", "1a", 0, 0, 0.7072], ["Ga", "1b", 0, 0.5, 0.2063], ["Ga", "1c", 0.5, 0, 0.5464], ["Ga", "1d", 0.5, 0.5, 0.0601]], "relaxed_in": "r²SCAN", "starting_structure": "a calculated one from the Alexandria database"}, "values": {"log_moment_slope_with_log_volume": -0.34, "hydrostatic_bulk_modulus_GPa": 69.1}, "ground_state": {"method": "r²SCAN", "program": "dft", "energy_above_hull_meV_per_atom": 18, "magnetic_order": "ferromagnetic"}, "notes_on_the_results": {"notes": ["With 2% less and more volume (steps of 0.02 in ln V), and the shape and atoms relaxed, in the same magnetic order, the pressure changes by +1.44 and −1.32 GPa, which is a bulk modulus of 69.1 GPa. Each 1% of volume changes a by 0.32%, b by 0.37% and c by 0.31%.", "The integral of the spin density's size, which is 0.16 μB per atom, changes by +0.66% when squeezed and by −0.69% when stretched, so d ln m/d ln V is −0.34. The net moment changes by +0.010 and −0.010 μB per formula unit.", "The remaining notes are on the crystal's structure and ground state.", "DFT often gives a metal weak moments that the real one lacks, so this one's may not be real."]}, "run_times": {"this_property": ["r²SCAN relaxation in a fixed cell, 6 runs (8 atoms, 432 k-points, spin-polarised): from 33 s (2 steps) to 89 s (4 steps) on 16 vCPUs, summing to 4.8 min."]}}